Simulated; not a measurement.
{"formula": "ZrFe4P2", "space_group": "P4_2/mnm", "property": "Bader charges", "method": {"name": "r²SCAN, with Bader's analysis of the density", "program": "our DFT code", "known_error": "In our tests on over 100 crystals, our DFT code's and VASP's mean charges of an element differed by 0.01 e in the median, and by about 0.3 e at most, in perchlorates, where our DFT code's match a calculation with all the electrons."}, "notes": ["A Bader charge is not an oxidation state: in a salt it's usually smaller, and in an alloy it also counts how the atoms share the space.", "Our own script averages the atoms' charges, and gives any maximum of the density on a bond between two like atoms of a non-metal or metalloid to those atoms.", "Electrons between the atoms, as in an electride, count as an atom's unless the density has a maximum there.", "The remaining notes are on the crystal's structure and ground state.", "r²SCAN can give a metal moments that are too large, or that the real one lacks, and can choose the wrong order."], "structure": {"cell": {"a": 7.03, "c": 3.636}, "sites": [["Zr", "2a", 0, 0, 0], ["Fe", "8i", 0.1597, 0.5898, 0], ["P", "4f", 0.289, 0.289, 0]], "relaxed_in": "r²SCAN", "starting_structure": "a calculated one from the Materials Project"}, "values": {"mean_charges_e": {"Zr": 1.7, "Fe": 0.22, "P": -1.29}, "mean_basin_volumes_Å3": {"Zr": 13.3, "Fe": 11.0, "P": 16.3}}, "ground_state": {"method": "r²SCAN", "program": "our DFT code", "energy_above_hull_meV_per_atom": 0, "magnetic_order": "ferromagnetic"}, "run_times": {"this_property": ["Our DFT code, r²SCAN single point with Bader charges (14 atoms, 450 k-points, spin-polarised): 47 s on 16 vCPUs (AMD EPYC)."]}}